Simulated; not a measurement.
{"formula": "Mg5InSn2", "space_group": "Immm", "property": "orbital make-up of the electronic states", "method": {"name": "r²SCAN, with Löwdin's projections of the states", "program": "our DFT code", "known_error": "In our tests on 61 crystals, our DFT code and VASP agreed within 0.05 eV on a centre and 1 point on a share nine times in ten, but another choice of orbitals often changes a share by 10 to 60% of itself, and typically moves a centre by 0.1 eV, or by 0.3 for an early metal's d and 0.7 for a metal's p."}, "notes": ["Our DFT code projects the states on free atoms' orbitals, made orthogonal by Löwdin's method, and our own script averages over energy, so counts and shares are approximate.", "A shell's centre is the mean energy of the middle 80% of its filled states, over all its element's atoms, and its marks are the means around their 10% and 90% points. Its count includes its share of the bonds, so a formally empty shell has one too.", "Energies are from the Fermi level, and states are counted down to −17 eV. A shell may have gaps between its marks, so its centre is a mean and needn't be a level. Weight in a distant band can pull a mark far out, and the centre too.", "Densities of states are of both spins, and are converged to about 5%, except beside narrow peaks and in dips. Those at the Fermi level are averaged over about 0.1 eV, so beside a steep edge they take in its tail.", "These states are calculated without spin–orbit coupling, which would split In 5p and Sn 5p."], "caution": "Some of these results are doubtful; see the notes after them.", "values": {"filled_shells": {"In 5s": {"electrons_per_atom": 1.7, "centre_eV": -4.94, "lower_mark_eV": -7.5, "upper_mark_eV": -1.4}, "In 5p": {"electrons_per_atom": 2.5, "centre_eV": -2.85, "lower_mark_eV": -6.5, "upper_mark_eV": -0.5}, "Sn 5s": {"electrons_per_atom": 1.8, "centre_eV": -7.31, "lower_mark_eV": -9.3, "upper_mark_eV": -2.7}, "Sn 5p": {"electrons_per_atom": 3.7, "centre_eV": -2.63, "lower_mark_eV": -5.6, "upper_mark_eV": -0.7}}, "states_at_the_fermi_level_per_eV_per_atom": 0.33, "mean_states_per_eV_per_atom_in_ranges_from_the_fermi_level": {"−1.5 to 0 eV": 0.38, "−0.3 to 0 eV": 0.34, "0 to 0.3 eV": 0.32, "0 to 1.5 eV": 0.41}, "shares_at_the_fermi_level_percent": {"Sn 5p": 31, "In 5p": 18, "Sn 5s": 4, "In 5s": 4, "the rest": 43}, "states_at_the_fermi_level_per_eV_per_atom_of_its_element": {"In 5s": 0.1, "In 5p": 0.48, "Sn 5s": 0.053, "Sn 5p": 0.41}}, "structure": {"cell": {"a": 3.389, "b": 8.759, "c": 12.813}, "sites": [["Mg", "2a", 0, 0, 0], ["Mg", "8l", 0, 0.2593, 0.376], ["In", "2d", 0.5, 0, 0.5], ["Sn", "4i", 0, 0, 0.2358]], "relaxed_in": "r²SCAN", "starting_structure": "a calculated one from the Alexandria database"}, "ground_state": {"method": "r²SCAN", "program": "our DFT code", "energy_above_hull_meV_per_atom": 159, "magnetic_order": "none"}, "notes_on_the_results": {"notes": ["Within 1.5 eV of the Fermi level the density of states, per eV and atom and averaged over about 0.1 eV, is highest (0.46) at +1.35 eV. Within 1.5 eV of the Fermi level it is lowest (0.32) at +0.20 eV.", "The rest of the states lies in shells that aren't named, such as most elements' outer s, or in no orbital, as between the atoms. At the Fermi level it is so large that the named shells are a poor description. Most metals' empty p shells aren't projected on, so their neighbours' counts and shares take in part of that weight."]}, "run_times": {"this_property": ["Our DFT code, r²SCAN single point with density of states (8 atoms, 11×11×11 k-mesh, 21×21×21 k-mesh for the density of states): 51 s on 16 vCPUs (AMD EPYC)."]}}